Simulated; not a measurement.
{"formula": "Li2PaMoO6", "space_group": "P-1", "property": "relaxed structure and formation energy", "method": {"name": "r²SCAN", "program": "dft", "known_error": "On compounds of Pa to Cm in our tests, with or without rVV10, it missed over 50 measured formation enthalpies by 0.07 to 0.08 eV per atom and 147 volumes by 2.2% on average. Its competing phases and elements may have used any of our builds. Put on one zero, their energies agreed within 0.13 meV per atom in nine of ten, but about one magnetic run in fifty ended in another state."}, "notes": ["The values with spin–orbit coupling rest on a further run, with no atom moved and the spins started along c. All the others leave it out. With Pa to Cm we haven't tested the coupling's effect on the formation energy against measurement, and it can differ much between functionals and between programs.", "The hull is built from a list of measured and predicted phases of these elements, in the same method. Most of those were relaxed by a learned potential and then loosely by DFT, which in a few left the potential's cell as it was.", "In our tests the cohesive energies of 22 transition metals missed by 0.4 eV per atom on average, and a compound carries its elements' errors in proportion.", "In our tests the cohesive energies of Th to Cm missed by up to 1 eV per atom.", "A label such as O1 counts that element's sites, in the structure's order.", "The formation energy is relative to bcc Li, tetragonal Pa, bcc Mo and O₂ molecules.", "Our list of phases has no other structure of this formula, so none was compared.", "Few compounds of Pa have been made, so a missing competing phase is likelier than usual.", "Protactinium has no stable isotope, so this crystal is radioactive.", "r²SCAN can choose the wrong magnetic order, or give one to a crystal that really has none."], "caution": "Some of these results are doubtful; see the notes after them.", "values": {"formation_energy_eV_per_atom": -2.742, "energy_above_hull_meV_per_atom": 103, "cohesive_energy_eV_per_atom": 5.96, "band_gap_eV": 0.35, "gap_is_direct": false, "least_direct_gap_eV": 0.39, "density_g_per_cm3": 6.21, "volume_Å3_per_atom": 11.67, "magnetic_order": "ferromagnetic", "kind_of_order_is_decided_in_this_method": false, "net_moment_μB_per_formula_unit": 1.0, "formation_energy_with_spin_orbit_eV_per_atom": -2.753, "band_gap_with_spin_orbit_eV": 0.36, "dimensions_of_bonding": 3, "is_polar": false, "nearest_neighbours_Å": {"Mo–O": 1.89, "Li–O": 1.95, "Pa–O": 2.14}, "neighbours": {"Li": "6 O (3 at 1.95 to 1.99 and 3 at 2.35 to 2.44 Å) [LiO₆ octahedron, uneven bonds, angles 75 to 113°]", "Pa": "6 O (2 at 2.14, 2 at 2.15 and 2 at 2.28 Å) [PaO₆ octahedron, angles 83 to 97°]", "Mo": "6 O (2 at 1.89, 2 at 2.00 and 2 at 2.01 Å) [MoO₆ octahedron]", "O1": "2 Li at 1.95 and 2.35 Å, 1 Mo at 2.01 Å and 1 Pa at 2.14 Å", "O2": "1 Mo at 1.89 Å, 2 Li at 1.99 and 2.44 Å and 1 Pa at 2.28 Å", "O3": "2 Li at 1.95 and 2.35 Å, 1 Mo at 2.00 Å and 1 Pa at 2.15 Å"}, "shortest_distances_of_other_pairs_Å": {"Li–Mo": 3.03, "Li–Pa": 3.09, "Li–Li": 3.13, "Pa–Mo": 3.89}, "lowest_mixture_of_other_formulas": [{"formula": "LiPa3O8", "space_group": "Pm-3m", "share_of_atoms": 0.4, "formation_energy_eV_per_atom": -3.697, "structure_is_from": "Alexandria"}, {"formula": "Li2MoO4", "space_group": "R-3", "share_of_atoms": 0.389, "formation_energy_eV_per_atom": -2.323, "structure_is_from": "the Materials Project"}, {"formula": "Li5Mo3O8", "space_group": "R3m", "share_of_atoms": 0.178, "formation_energy_eV_per_atom": -2.209, "structure_is_from": "our own calculations"}, {"formula": "MoO2", "space_group": "P2_1/c", "share_of_atoms": 0.033, "formation_energy_eV_per_atom": -2.11, "structure_is_from": "the Materials Project"}], "energy_above_that_mixture_meV_per_atom": 103}, "structure": {"cell": {"a": 5.133, "b": 5.181, "c": 5.818, "alpha": 64.72, "beta": 64.15, "gamma": 60.55}, "sites": [["Li", "2i", 0.2119, 0.194, 0.3878], ["Pa", "1a", 0, 0, 0], ["Mo", "1h", 0.5, 0.5, 0.5], ["O", "2i", 0.1188, 0.7633, 0.723], ["O", "2i", 0.2633, 0.5885, 0.2823], ["O", "2i", 0.3901, 0.1289, 0.7267]], "relaxed_in": "r²SCAN", "before_relaxation": {"source": "a calculated one from the Alexandria database", "space_group": "P-1", "cell": {"a": 5.227, "b": 5.285, "c": 5.863, "alpha": 64.38, "beta": 63.86, "gamma": 60.57}, "sites": [["Li", "2i", 0.2136, 0.1962, 0.3827], ["Pa", "1a", 0, 0, 0], ["Mo", "1h", 0.5, 0.5, 0.5], ["O", "2i", 0.1199, 0.7652, 0.7255], ["O", "2i", 0.261, 0.5943, 0.2803], ["O", "2i", 0.3854, 0.1294, 0.7294]]}}, "notes_on_the_results": {"notes": ["DFT reaches this structure both by itself and after a learned potential has taken the relaxation's first steps. No distortion of lower symmetry was looked for, except any that an order of spins or orbitals brings, so the crystal may be unstable against one.", "Through its 6 O, Li shares a face with 1 Pa, edges with 3 Li and 3 Mo, and corners with 3 Pa. Through its 6 O, Pa shares faces with 2 Li, and corners with 6 Li and 6 Mo. Through its 6 O, Mo shares edges with 6 Li, and corners with 6 Pa.", "The magnetic order is undecided, since the lowest states are too close to rank with confidence.", "The gap depends on the order: in r²SCAN and on the same k-points, another state, with opposed spins and no net moment, has a gap that is 0.23 eV wider.", "The band gap is indirect, from a point near k = (0.58, 0.5, 0.26) to the zone-boundary point k = (0, 0.5, 0). Both edges of the gap belong to the majority spin. The least direct gap within one spin lies at a point near k = (0.49, 0.5, 0.23). Here k is in the reciprocal axes of the conventional cell.", "Spin–orbit coupling changes the gap by at most a third, and on average narrows the direct gaps by under a third of the least one, so the bands are taken not to be inverted by it.", "Without a U, the gap in r²SCAN of a compound with moments on an open d shell can be several times too narrow."]}, "run_times": {"relaxation_and_ground_state": ["The learned potential PET-MAD, first guess at the structure, which DFT may not use (10 atoms): 11 s on 4 vCPUs (Intel Xeon).", "r²SCAN single point, 4 runs (10 atoms): from 8 s (5×5×5 k-mesh, light settings) to 30 s (100 k-points, spin-polarised) on 4 vCPUs (Intel Xeon), summing to 91 s.", "r²SCAN single point, 17 runs (spin-polarised): from 4 s (10 atoms, 150 k-points, light settings) to 2.1 min (40 atoms, 96 k-points) on 16 vCPUs, summing to 5.7 min.", "r²SCAN relaxation, 6 runs (spin-polarised): from 8 s (10 atoms, 100 k-points, 7 steps) to 88 s (20 atoms, 192 k-points, 6 steps) on 16 vCPUs, summing to 3.9 min.", "r²SCAN single point with band energies, 4 runs (10 atoms, spin-polarised): from 10 s (384 k-points, bands at 30 k-points) to 33 s (384 k-points, bands at 546 k-points) on 16 vCPUs, summing to 73 s.", "r²SCAN+SOC single point with band energies, 2 runs (10 atoms, 5×5×5 k-mesh): 9 s (bands at 22 k-points) and 25 s (with a search for the band edges over many further k-points) on 16 vCPUs.", "Together these used 3.1 vCPU-hours."]}}